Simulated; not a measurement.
{"formula": "Co2Ta9S6", "space_group": "P-62m", "property": "orbital make-up of the electronic states", "method": {"name": "r²SCAN, with Löwdin's projections of the states", "program": "our DFT code", "known_error": "In our tests on 61 crystals, our DFT code and VASP agreed within 0.05 eV on a centre and 1 point on a share nine times in ten, but another choice of orbitals often changes a share by 10 to 60% of itself, and typically moves a centre by 0.1 eV, or by 0.3 for an early metal's d and 0.7 for a metal's p."}, "notes": ["Our DFT code projects the states on free atoms' orbitals, made orthogonal by Löwdin's method, and our own script averages over energy, so counts and shares are approximate.", "A shell's centre is the mean energy of the middle 80% of its filled states, over all its element's atoms, and its marks are the means around their 10% and 90% points. Its count includes its share of the bonds, so a formally empty shell has one too.", "Energies are from the Fermi level, and states are counted down to −12 eV, or −17 for Ta 5d and S 3p. A shell may have gaps between its marks, so its centre is a mean and needn't be a level. Weight in a distant band can pull a mark far out, and the centre too.", "Densities of states are of both spins, and are converged to about 5%, except beside narrow peaks and in dips. Those at the Fermi level are averaged over about 0.1 eV, so beside a steep edge they take in its tail.", "The rest of the states lies in shells that aren't named, such as most elements' outer s, or in no orbital, as between the atoms. Most metals' empty p shells aren't projected on, so their neighbours' counts and shares take in part of that weight.", "These states are calculated without spin–orbit coupling, which would split Ta 5d.", "The remaining notes are on the crystal's structure and ground state.", "r²SCAN can give a metal moments that are too large, or that the real one lacks, and can choose the wrong order."], "structure": {"cell": {"a": 10.294, "c": 6.602}, "sites": [["Co", "4h", "1/3", "2/3", 0.2244], ["Ta", "6i", 0.4566, 0, 0.2513], ["Ta", "6j", 0.1927, 0.7387, 0], ["Ta", "6k", 0.2102, 0.7398, 0.5], ["S", "3f", 0.2737, 0, 0], ["S", "3g", 0.2741, 0, 0.5], ["S", "6i", 0.703, 0, 0.2602]], "relaxed_in": "r²SCAN", "starting_structure": "a measured one from the Crystallography Open Database"}, "values": {"filled_shells": {"Co 3d": {"electrons_per_atom": 7.8, "centre_eV": -2.69, "lower_mark_eV": -3.9, "upper_mark_eV": -1.0}, "Ta 5d": {"electrons_per_atom": 4.0, "centre_eV": -3.09, "lower_mark_eV": -7.3, "upper_mark_eV": -0.7}, "S 3p": {"electrons_per_atom": 4.4, "centre_eV": -5.21, "lower_mark_eV": -7.2, "upper_mark_eV": -2.4}}, "states_at_the_fermi_level_per_eV_per_atom": 0.37, "mean_states_per_eV_per_atom_in_ranges_from_the_fermi_level": {"−1.5 to 0 eV": 0.52, "−0.3 to 0 eV": 0.46, "0 to 0.3 eV": 0.27, "0 to 1.5 eV": 0.52}, "shares_at_the_fermi_level_percent": {"Ta 5d": 71, "Co 3d": 18, "S 3p": 6, "the rest": 5}, "states_at_the_fermi_level_per_eV_per_atom_of_its_element": {"Co 3d": 0.57, "Ta 5d": 0.49, "S 3p": 0.064}}, "ground_state": {"method": "r²SCAN", "program": "our DFT code", "energy_above_hull_meV_per_atom": 0, "magnetic_order": "antiferromagnetic"}, "notes_on_the_results": {"notes": ["Within 1.5 eV of the Fermi level the density of states, per eV and atom and averaged over about 0.1 eV, is highest (0.96) at the lower end of that range. Within 1.5 eV of the Fermi level it is lowest (0.21) at +0.20 eV."]}, "run_times": {"this_property": ["Our DFT code, r²SCAN single point with density of states (34 atoms, 96 k-points, 640-point k-mesh for the density of states, spin-polarised): 11 min on 16 vCPUs (AMD EPYC)."]}}